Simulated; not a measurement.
{"step": "MoO2Cl2* → MoO2Cl* + Cl*", "covered_by": "Si*, 24 in the cell, or 17.7 a nm²", "face": "Mo₃Si(110)", "about": "Part of a network of reactions for the thermal atomic layer deposition of Mo3Si on itself. The slab was cut from the crystal at rev-vdW-DF2's lattice (a = 4.891 Å), and is 6.7 Å thick, with its lowest 44% of atoms held and Si outermost. In rev-vdW-DF2 it had the lowest surface energy of 15 endings of 5 low-index faces that aren't polar, each in its smallest cell, at chemical potentials midway between those of the film's equilibria with its two neighbouring solids. In rev-vdW-DF2's tests of this slab with Cl, CO and an adatom, a finer k-mesh than the energies' moved an energy of adsorption by up to 0.008 eV (0.5%), a wider cell (where the site was the same) by 0.005 eV (0.3%), and more held layers by 0.05 eV (3.1%), where the percentages are of those energies' mean size.", "method": "Plane-wave PAW DFT in our DFT code. rev-vdW-DF2 made the structures and vibrations, from starts that learned potentials proposed, and r²SCAN+rVV10, optB88-vdW and RPBE are single points on those structures. optB88-vdW is close kin to rev-vdW-DF2, so their agreement shows little. RPBE has no dispersion, so it binds large fragments too weakly, to the slab and to each other. A star marks what is adsorbed. Energies are electronic, with no zero-point energy unless they say so. PET-MAD ran with D3 dispersion. The slab is Mo48Si24, with its lowest 32 atoms held, in a cell of 1.35 nm² by 25 Å, with a dipole correction. Its k-mesh is 2×2 shifted for structures and 3×3 shifted for energies, which are extrapolated from a Gaussian smearing of 0.2 eV. Each energy had a search for lower electronic states. rev-vdW-DF2's also tested for a magnet, and the other methods have spin only where it found one. In a bond or a structure the slab's atoms are marked (s) and the layer's (l), and z is from the slab's highest atom under the layer alone. Atoms count as bonded within 1.22 times the sum of their covalent radii plus 0.1 Å, and hollows of different stacking aren't told apart. Wavenumbers are with the slab held still, so by the reduced mass the stretch of a bond to one of its atoms is too low, by up to about half where that atom is much the lighter. The layer is held still too, so the stretch of a heavy atom's bond to one of its light atoms can be several times too low. The layer serves as the surface. Its atoms stay near their places in the lowest arrangement found in which all touch the slab, and none of the slab's moves by over about 1.8 Å. Each energy is taken against that layer alone. Whatever the equation names is added to the whole layer. Whether such a layer would form, or last at a process's temperature, isn't tested here. Each reactant and product is at its lowest found, in a cell of its own with the whole layer.", "the_layer_alone_in_rev-vdW-DF2": {"copies_by_their_bonds": {"Si to 1 Si": 7, "Si to 3 Mo and 2 Si": 5, "Si to 2 Mo and 2 Si": 4, "Si to 1 Mo": 3, "Si to 2 Mo and 1 Si": 2, "Si to 3 Mo and 1 Si": 2, "Si to 3 Mo and 3 Si": 1}, "contacts_of_bonding_length_between_copies": {"Si–Si": 40}}, "search": "The learned potential PET-MAD began 18 scans and 40 guesses with the bonds half made, and refined the lowest. DFT tried 2 of its lowest paths, and a lower one may exist. Moves between sites are taken to be faster than the step.", "known_errors": ["Against 15 barriers of small molecules on Ru, Rh, Ir and NiAl, derived from measurements (three are those of functionals that match molecular beams, one of them RPBE), the mean absolute error was 0.41 eV (46% of the mean size) in rev-vdW-DF2, 0.50 (55%) in r²SCAN+rVV10, 0.35 (39%) in optB88-vdW and 0.16 (18%) in RPBE. On average rev-vdW-DF2 put the 7 from the gas 0.56 eV (77%) too low, the 5 splittings on the surface 0.29 eV (31%) too low and the 3 recombinations 0.28 eV (22%) too high. In rev-vdW-DF2, 29 differences between them of over 0.2 eV (0.87 on average) were 58% off, and 86% had the right sign. So rev-vdW-DF2 missed our pass mark (0.2 eV and 25%, with differences under 50% off and 85% right in sign). RPBE met it. Trends between faces are barely tested. No measured case had a halogen, a precursor or a large ligand, or was on Mo or a silicide.", "In all 26 whole reactions that were checked against tabulated enthalpies (of metal halides, carbonyls and RuO₄), all four methods put the way from the gaseous precursor to the film too far uphill, by a mean 1.6 to 1.9 eV a molecule (47% to 57% of the mean size). Their spread doesn't show this error, and how it's shared among the steps is unknown.", "That check is of clean faces. Among spectators only two values were checked, water's binding among O on Ru and CO's barrier to burning among O on Rh (with 0.44 of a layer, against the measured 0.5), and the mean absolute error was 0.18 eV (20% of the mean size) in rev-vdW-DF2, 0.33 (37%) in r²SCAN+rVV10, 0.18 (21%) in optB88-vdW and 0.27 (30%) in RPBE. These are too few for a pass.", "A lower arrangement may exist. A fragment that is no step's reactant has seldom had such a start.", "Of 161 random states and tops on covered faces, a search twice as long from another seed found one lower by over 0.1 eV for 29 (18%), by 1.12 eV at most, and only a higher one for 25. It found one for 1 of the 2 that had none.", "In 14 random cases with no spin in the narrower cells, VASP's r²SCAN+rVV10 gave the saddles' heights over their two ends within 0.008 eV of this program's on average (1.0% of their mean size), and 0.04 eV at worst."], "outcome": "On the lowest proposed path DFT couldn't converge this step's saddle, so the barrier is only an estimate, which may be too high or too low. The top is no stationary point: DFT relaxed it with its reacting coordinates held where PET-MAD's path was highest, and with springs on any other bond within the adsorbate that was about to part. ", "reaction_energy_eV": {"covered": {"rev-vdW-DF2": -0.22, "r²SCAN+rVV10": -0.3, "optB88-vdW": -0.09, "RPBE": -0.26, "range": "0.21 eV, 97% of their mean size (0.21 eV without RPBE)", "signs": "agree"}, "clean": {"rev-vdW-DF2": -0.13, "r²SCAN+rVV10": -0.15, "optB88-vdW": -0.12, "RPBE": -0.59}}, "in_rev-vdW-DF2": {"apart": {"MoO2Cl2*": "Mo to 3 Si; Cl to 1 Si; O to 1 Si (×2)", "MoO2Cl*": "Mo to 6 Si; O to 1 Si; O to 2 Si", "Cl*": "Cl to 1 Si"}, "at_the_top": {"bonds_to_the_slab_Å": {"Mo1–Si(l)": [2.49, 2.52, 2.52, 3.02], "Mo1–Mo(s)": [3.31], "Cl2–Si(l)": [2.29], "O4–Si(l)": [1.71, 1.77], "O5–Si(l)": [1.76], "O5–Si(s)": [1.84]}, "own_bonds_Å": {"Mo1–Cl2": 2.8, "Mo1–Cl3": 2.35, "Mo1–O4": 2.3, "Mo1–O5": 2.16}, "bader_charge_e": -3.2, "bader_charges_e": {"Mo1": 1.04, "Cl2": -0.65, "Cl3": -0.52, "O4": -1.56, "O5": -1.52}, "work_function_eV": {"the_layer_alone": 4.65, "with_it": 4.92}, "moment_of_the_cell_μB": 0.28, "wavenumbers_cm-1": "83i 55 94 100 137 162 194 221 253 328 349 388 445 498 671", "structure_Å": "Mo1 0.00 0.00 2.69; Cl2 1.55 1.98 3.91; Cl3 -0.95 0.14 4.83; O4 -0.40 -2.25 2.90; O5 1.60 -1.22 1.91; Mo(s) -0.42 -0.10 -0.59; Si(l) -1.61 1.92 2.34; Si(l) 0.78 -2.78 1.79; Si(l) -2.18 -0.46 1.59; Si(l) 0.86 1.51 0.86; Si(l) 2.58 3.37 2.41; Si(l) -2.12 -2.62 2.70; Si(s) 1.90 -1.11 0.10"}}, "notes": ["Where a top lies below the reactants or the products, the barrier is only the rise to the higher of those."], "doubts": ["Some of these results are doubtful; see the notes after them."], "notes_on_the_results": {"doubts": ["MoO2Cl2* moves an atom of the slab or the layer by 1.27 Å, so it doesn't simply lie on the face as that was cut.", "In rev-vdW-DF2 1 of 4 starts of MoO2Cl2* didn't stay as they were. The lowest of those moved an atom of the surface by 1.8 Å, 0.30 eV below the given state, which may be short-lived.", "On PET-MAD 12 of 112 starts of MoO2Cl2* on the clean face broke up, so it may split as it lands. Its state is only the lowest that stayed whole.", "The top moves distant atoms of the slab or the layer by up to 0.86 Å, so its energy may include a change of the face itself.", "Another path has a saddle in rev-vdW-DF2, at +0.96 eV from this top."]}, "run_times": ["a search for a fragment's layers with the learned potential PET-MAD (104 atoms): 2,033 s on 16 vCPUs (AMD EPYC).", "anneals by molecular dynamics, and relaxations with a learned potential, and not DFT (96 atoms): 96 s on one shared H100.", "relaxations with a learned potential, and not DFT (96 atoms): 3 s on one shared H100.", "rev-vdW-DF2 relaxation of a slab in our DFT code, 5 runs (96 atoms): 89 to 278 s each on 16 vCPUs (AMD EPYC).", "rev-vdW-DF2 single point on a slab in our DFT code, with a search for lower electronic states, 3 runs (96 atoms): 51 to 782 s each on 16 vCPUs (AMD EPYC, Intel Xeon).", "a search for a fragment's poses with the learned potential PET-MAD (101 atoms): 1,405 s on 16 vCPUs (Intel Xeon).", "a search for a step's saddles with the learned potential PET-MAD (101 atoms): 1,178 s on 16 vCPUs (Intel Xeon).", "rev-vdW-DF2 search for a saddle and its ends in our DFT code, with the learned potential PET-MAD choosing the steps (101 atoms): 4,098 s on 16 vCPUs (AMD EPYC).", "r²SCAN+rVV10 single point on a slab in our DFT code, with a search for lower electronic states (96 atoms): 280 s on 16 vCPUs (AMD EPYC).", "optB88-vdW single point on a slab in our DFT code, with a search for lower electronic states (96 atoms): 88 s on 16 vCPUs (AMD EPYC).", "RPBE single point on a slab in our DFT code, with a search for lower electronic states (96 atoms): 63 s on 16 vCPUs (Intel Xeon).", "rev-vdW-DF2 single point on a slab in our DFT code, with a search for lower electronic states (101 atoms): 205 s on 32 vCPUs (AMD EPYC).", "r²SCAN+rVV10 single point on a slab in our DFT code, with a search for lower electronic states (101 atoms): 363 s on 32 vCPUs (AMD EPYC).", "optB88-vdW single point on a slab in our DFT code, with a search for lower electronic states (101 atoms): 223 s on 32 vCPUs (AMD EPYC).", "RPBE single point on a slab in our DFT code, with a search for lower electronic states (101 atoms): 167 s on 32 vCPUs (AMD EPYC).", "rev-vdW-DF2 force constants of an adsorbate by finite differences in our DFT code (101 atoms): 3,837 s on 16 vCPUs (Intel Xeon)."]}